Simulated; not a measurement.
{"material": "amorphous Hf₁O₁.₂₂N₀.₅₂ on monolayer MoS₂", "family": "amorphous insulators on monolayer channels", "design": {"channel": "MoS2", "host": "Hf", "guest": null, "share": 0.3, "nitrogen": 0.3}, "what": "one periodic stack of amorphous Hf₁O₁.₂₂N₀.₅₂ and monolayer MoS₂, with two interfaces", "formula": "Hf41Mo12H8N22O53S24", "method": "A stack is periodic, with one perfect trigonal prismatic sheet of 12 formula units between the two faces of a film of the insulator. The film was melted and quenched alone by the learned potential PET-MAD, with every mass set to 25 u, and four hydrogens on each face, which extra anions balance (two H₂O in an oxide). Restraints kept it within 21 Å, the anions apart, and each hydrogen on an anion near its face. That potential, with D3's dispersion, laid the sheet on the film and set the stack's height. Then r²SCAN+rVV10 relaxed its atoms for up to about eight steps at Γ, and r²SCAN at one other k-point lined up the sheet and the film's middle by the potentials at their atoms. The insulator's edges are medians over 6 cells of the glass alone, which PET-MAD quenched and r²SCAN relaxed. They are from PBE0 with 1/ε∞ of exact exchange, in one snapshot of PET-MAD's zero-point and 300 K vibrations. The sheet is cut from the 2H crystal, as r²SCAN+rVV10 relaxes that. Its edges are the free sheet's in HSE06, each moved as spin–orbit coupling moves r²SCAN's. The code is our DFT code, but for the crystal, the spin–orbit shifts and the glass's ε∞, which are VASP's.", "check_against_measurements": {"summary": "This method failed its check, against 20 barriers for holes by photoemission on MoS₂ and WS₂ of one or more layers. A change of insulator was 1.31 eV off (root mean square), where 0.5 was allowed and predicting no change gives 1.28. The values were 1.0 eV off, and the worst, one each of TiO₂ and ZnO, 2.5 eV. Three changes of channel on silica were 0.95 eV off, against 0.57. Six conduction edges by internal photoemission were from 0.4 eV too low to 1.4 eV too high. These figures are from before hydrogen was tethered to the anions in the melt. The channel's gap, which the barrier for electrons subtracts, is unchecked, as are the density, the permittivity and the bonds.", "properties": {}}, "caveats": ["The barriers rest on the dipoles of the film's faces, which the potential and the assumed amount of hydrogen set, and the standard errors leave that out. The potential feels no long-range field, and nothing keeps a film unpolarised. So a stack's barriers are for the film's middle, between faces whose own can differ by 2 eV. An insulator that is grown on a sheet may meet it quite differently, and its screening of the sheet's gap isn't included.", "A stack has a gap if r²SCAN gives it over 0.3 eV at its one k-point. The others are averaged in, and the mean is unsound if they are the majority.", "By our own rule, a cell is partly crystallised if its cations' strongest Bragg peak is over half a perfect crystal's. Glassy ones have 0.15 to 0.4 of it, and some lie between.", "The hybrid's gaps of these glasses can miss those of real films by about 2 eV either way. Silica's is 9.9 eV against a measured 8.9 (Afanas'ev and Stesmans, 2000).", "The quick quench leaves defects in some films, such as molecules of water, or silicon with under four anions."], "against_photoemission": "This very pair wasn't compared. In the check's HfO₂ on multilayer MoS₂, the barrier for holes is 0.19 eV above the median of 2 series of measurements (whose values span 0.2 eV). Nitrogen moves the valence edge, and this design may miss by another amount.", "this_stack": {"electron_barrier_ev": 1.731, "hole_barrier_ev": 0.488, "r2scan_gap_at_one_k_point_ev": 1.826}, "mean_of_all_stacks": {"electron_barrier_ev": 1.967, "hole_barrier_ev": 0.253, "percent_with_a_gap": 100.0}, "partly_crystallised": false, "strongest_bragg_peak_of_the_cations": 0.34, "closest_pair_across_without_hydrogen": {"atoms": "S–O", "angstrom": 2.93}, "hydrogens_on_no_anion": 0, "oxygens_with_two_or_more_hydrogens": 0, "quench_ps": 13.8, "structure_from_learned_potential": {"lattice_angstrom": [[11.0, 0.0, 0.0], [-5.5, 9.526, 0.0], [0.0, 0.0, 24.374]], "sites_fractional": [["Mo", 0.1651, 0.6655, 0.0579], ["S", 0.8311, 0.3313, 0.9934], ["S", 0.8308, 0.3333, 0.12], ["Mo", 0.3314, 0.9998, 0.0577], ["S", 0.9989, 0.6665, 0.9938], ["S", 0.9971, 0.6652, 0.1211], ["Mo", 0.1638, 0.165, 0.058], ["S", 0.8305, 0.8321, 0.9941], ["S", 0.8314, 0.8323, 0.1217], ["Mo", 0.3331, 0.4998, 0.0589], ["S", 0.9976, 0.1647, 0.9939], ["S", 0.9971, 0.1657, 0.1217], ["Mo", 0.4996, 0.8334, 0.058], ["S", 0.1674, 0.499, 0.9949], ["S", 0.1641, 0.4989, 0.1218], ["Mo", 0.4994, 0.3324, 0.0583], ["S", 0.1643, 0.9993, 0.994], ["S", 0.1639, 0.9999, 0.1214], ["Mo", 0.665, 0.6657, 0.0581], ["S", 0.3317, 0.3317, 0.9955], ["S", 0.332, 0.3321, 0.1221], ["Mo", 0.8303, 0.9983, 0.0578], ["S", 0.4991, 0.6665, 0.9945], ["S", 0.4997, 0.6673, 0.1222], ["Mo", 0.6641, 0.1645, 0.0572], ["S", 0.3321, 0.8327, 0.9943], ["S", 0.332, 0.8329, 0.1213], ["Mo", 0.8307, 0.499, 0.0569], ["S", 0.498, 0.1661, 0.9938], ["S", 0.4988, 0.1657, 0.1215], ["Mo", 0.9975, 0.8329, 0.0576], ["S", 0.6636, 0.4988, 0.9941], ["S", 0.6659, 0.4994, 0.1217], ["Mo", 0.998, 0.3317, 0.0574], ["S", 0.6647, 0.9983, 0.9936], ["S", 0.665, 0.0, 0.1216], ["N", 0.8891, 0.6686, 0.3069], ["Hf", 0.294, 0.296, 0.8238], ["O", 0.2885, 0.644, 0.5847], ["N", 0.9161, 0.2632, 0.5807], ["Hf", 0.8278, 0.1053, 0.3085], ["O", 0.871, 0.1617, 0.8594], ["O", 0.7423, 0.4195, 0.46], ["Hf", 0.0974, 0.4555, 0.6095], ["O", 0.1304, 0.9749, 0.3479], ["Hf", 0.1445, 0.7321, 0.732], ["Hf", 0.3116, 0.3306, 0.6244], ["N", 0.1666, 0.9894, 0.4586], ["Hf", 0.576, 0.6198, 0.8302], ["O", 0.8353, 0.9671, 0.4579], ["N", 0.9163, 0.9698, 0.775], ["Hf", 0.5112, 0.1888, 0.6069], ["O", 0.616, 0.0301, 0.7666], ["O", 0.8102, 0.9022, 0.5617], ["Hf", 0.5203, 0.9225, 0.3648], ["O", 0.8903, 0.2212, 0.7463], ["O", 0.1667, 0.861, 0.2296], ["O", 0.8804, 0.7266, 0.4828], ["O", 0.137, 0.3385, 0.7982], ["N", 0.4758, 0.5153, 0.6555], ["Hf", 0.0897, 0.7933, 0.4907], ["N", 0.3222, 0.9113, 0.6711], ["Hf", 0.7669, 0.0039, 0.8109], ["O", 0.0612, 0.8819, 0.6834], ["Hf", 0.1072, 0.7994, 0.3028], ["O", 0.8981, 0.0403, 0.6604], ["O", 0.417, 0.9991, 0.5676], ["N", 0.4098, 0.4872, 0.774], ["O", 0.6339, 0.8185, 0.8412], ["O", 0.3431, 0.7237, 0.7372], ["O", 0.4616, 0.1894, 0.3469], ["O", 0.0135, 0.5424, 0.5468], ["O", 0.2723, 0.7871, 0.5028], ["O", 0.0199, 0.4908, 0.8856], ["O", 0.2201, 0.3988, 0.5619], ["O", 0.6217, 0.6086, 0.5463], ["O", 0.5773, 0.6024, 0.3227], ["Hf", 0.076, 0.3302, 0.4022], ["O", 0.6673, 0.3376, 0.5599], ["Hf", 0.7619, 0.7732, 0.3071], ["O", 0.66, 0.1211, 0.3375], ["O", 0.688, 0.9039, 0.343], ["Hf", 0.852, 0.368, 0.5238], ["O", 0.8115, 0.754, 0.6464], ["Hf", 0.7191, 0.2342, 0.7341], ["O", 0.8446, 0.8031, 0.3846], ["O", 0.4062, 0.4711, 0.8801], ["Hf", 0.2629, 0.1979, 0.4949], ["O", 0.092, 0.8432, 0.5723], ["N", 0.8526, 0.2788, 0.2462], ["O", 0.7174, 0.5788, 0.8622], ["O", 0.5155, 0.7575, 0.4951], ["Hf", 0.26, 0.0563, 0.7043], ["Hf", 0.0958, 0.9658, 0.82], ["O", 0.6335, 0.585, 0.4358], ["O", 0.9384, 0.3297, 0.3484], ["O", 0.6903, 0.05, 0.5364], ["Hf", 0.8278, 0.6093, 0.4016], ["O", 0.2594, 0.3897, 0.3627], ["O", 0.9877, 0.8474, 0.8819], ["Hf", 0.3146, 0.0416, 0.3915], ["Hf", 0.2518, 0.5099, 0.7416], ["N", 0.1768, 0.5172, 0.445], ["Hf", 0.6205, 0.6942, 0.6201], ["N", 0.687, 0.6266, 0.7576], ["Hf", 0.6166, 0.2445, 0.3979], ["O", 0.7109, 0.4122, 0.7224], ["Hf", 0.4939, 0.9336, 0.5053], ["O", 0.9027, 0.2675, 0.4654], ["O", 0.1072, 0.6318, 0.6556], ["N", 0.1089, 0.605, 0.3119], ["O", 0.0387, 0.6812, 0.4164], ["O", 0.2346, 0.9274, 0.7746], ["O", 0.1559, 0.1271, 0.6513], ["N", 0.5192, 0.0297, 0.4329], ["N", 0.1975, 0.1517, 0.7602], ["Hf", 0.3117, 0.5697, 0.5075], ["O", 0.2117, 0.125, 0.8693], ["Hf", 0.9709, 0.3567, 0.828], ["O", 0.0926, 0.1927, 0.4549], ["Hf", 0.4908, 0.9047, 0.7015], ["Hf", 0.9217, 0.1249, 0.5148], ["Hf", 0.5303, 0.4351, 0.7215], ["N", 0.4457, 0.2415, 0.4497], ["N", 0.9678, 0.7134, 0.7725], ["Hf", 0.9918, 0.945, 0.6109], ["N", 0.6397, 0.1352, 0.6599], ["Hf", 0.8682, 0.7947, 0.7278], ["N", 0.3995, 0.2757, 0.5605], ["Hf", 0.0034, 0.994, 0.4069], ["Hf", 0.2094, 0.6623, 0.3836], ["N", 0.1583, 0.3744, 0.6763], ["Hf", 0.565, 0.4138, 0.501], ["Hf", 0.0443, 0.1728, 0.7191], ["O", 0.0886, 0.538, 0.7684], ["O", 0.4202, 0.7031, 0.383], ["O", 0.9814, 0.1258, 0.3587], ["O", 0.7536, 0.4251, 0.357], ["Hf", 0.2377, 0.7943, 0.6015], ["Hf", 0.7962, 0.536, 0.7972], ["O", 0.492, 0.3123, 0.8028], ["O", 0.7845, 0.3441, 0.8106], ["N", 0.5854, 0.8537, 0.643], ["Hf", 0.4455, 0.5345, 0.3853], ["N", 0.8356, 0.9531, 0.2581], ["N", 0.3082, 0.8695, 0.3542], ["Hf", 0.7203, 0.7695, 0.4899], ["O", 0.3849, 0.4452, 0.4739], ["N", 0.4305, 0.2416, 0.6736], ["O", 0.0762, 0.0944, 0.5494], ["Hf", 0.9059, 0.4617, 0.3017], ["Hf", 0.7454, 0.0561, 0.6179], ["H", 0.2319, 0.8681, 0.2019], ["H", 0.9323, 0.3021, 0.219], ["H", 0.7668, 0.2432, 0.2213], ["H", 0.895, 0.9749, 0.2236], ["H", 0.5218, 0.2549, 0.8216], ["H", 0.0399, 0.5663, 0.9102], ["H", 0.4107, 0.4598, 0.9193], ["H", 0.9009, 0.7588, 0.8835]]}, "structure_after_r2scan": {"lattice_angstrom": [[11.0, 0.0, 0.0], [-5.5, 9.526, 0.0], [0.0, 0.0, 24.374]], "sites_fractional": [["Mo", 0.107, 0.6408, 0.0528], ["S", 0.7745, 0.308, 0.9882], ["S", 0.7738, 0.308, 0.1162], ["Mo", 0.2737, 0.9754, 0.0532], ["S", 0.9412, 0.6425, 0.9889], ["S", 0.9412, 0.6411, 0.1173], ["Mo", 0.1073, 0.141, 0.0535], ["S", 0.7744, 0.8076, 0.9887], ["S", 0.7744, 0.8082, 0.1173], ["Mo", 0.2747, 0.475, 0.0532], ["S", 0.9415, 0.1405, 0.9891], ["S", 0.9402, 0.1412, 0.1172], ["Mo", 0.4418, 0.8085, 0.0529], ["S", 0.1084, 0.4742, 0.9886], ["S", 0.107, 0.4743, 0.117], ["Mo", 0.4403, 0.3076, 0.0536], ["S", 0.1077, 0.9755, 0.9893], ["S", 0.1071, 0.9752, 0.1175], ["Mo", 0.6078, 0.6418, 0.0533], ["S", 0.2728, 0.3069, 0.9895], ["S", 0.2741, 0.3084, 0.1176], ["Mo", 0.7742, 0.9744, 0.053], ["S", 0.4416, 0.6423, 0.989], ["S", 0.4413, 0.6421, 0.1173], ["Mo", 0.6073, 0.1413, 0.0526], ["S", 0.2742, 0.8087, 0.9888], ["S", 0.2744, 0.8076, 0.1163], ["Mo", 0.775, 0.475, 0.0528], ["S", 0.4401, 0.1418, 0.9888], ["S", 0.441, 0.1411, 0.1173], ["Mo", 0.9413, 0.8086, 0.0532], ["S", 0.6075, 0.4742, 0.99], ["S", 0.6083, 0.475, 0.1173], ["Mo", 0.9408, 0.3076, 0.0526], ["S", 0.6081, 0.9749, 0.9886], ["S", 0.6079, 0.9753, 0.117], ["N", 0.9034, 0.6779, 0.3129], ["Hf", 0.3122, 0.3016, 0.8263], ["O", 0.3088, 0.6534, 0.5865], ["N", 0.9336, 0.2752, 0.5821], ["Hf", 0.8455, 0.1133, 0.3098], ["O", 0.8945, 0.1736, 0.8599], ["O", 0.7578, 0.4259, 0.4618], ["Hf", 0.1173, 0.4635, 0.6124], ["O", 0.1428, 0.9817, 0.3503], ["Hf", 0.1608, 0.7417, 0.7333], ["Hf", 0.3327, 0.3388, 0.6274], ["N", 0.1819, 0.9956, 0.4607], ["Hf", 0.5964, 0.6257, 0.8333], ["O", 0.8539, 0.9747, 0.4626], ["N", 0.9284, 0.9789, 0.7734], ["Hf", 0.5288, 0.1947, 0.6082], ["O", 0.6423, 0.0378, 0.7675], ["O", 0.8194, 0.8949, 0.5654], ["Hf", 0.5355, 0.9326, 0.3636], ["O", 0.9211, 0.2463, 0.7469], ["O", 0.1646, 0.8668, 0.2291], ["O", 0.8965, 0.7294, 0.4853], ["O", 0.1663, 0.3645, 0.8085], ["N", 0.5002, 0.5222, 0.6575], ["Hf", 0.1062, 0.799, 0.4929], ["N", 0.3385, 0.918, 0.6735], ["Hf", 0.7832, 0.0078, 0.8148], ["O", 0.0782, 0.8876, 0.6864], ["Hf", 0.1204, 0.8083, 0.3044], ["O", 0.9143, 0.0474, 0.6597], ["O", 0.4373, 0.0044, 0.5688], ["N", 0.4312, 0.4944, 0.7765], ["O", 0.6515, 0.8242, 0.8459], ["O", 0.3601, 0.7313, 0.7407], ["O", 0.4784, 0.1993, 0.3486], ["O", 0.0359, 0.5561, 0.5475], ["O", 0.2906, 0.793, 0.5025], ["O", 0.9721, 0.5221, 0.8677], ["O", 0.2388, 0.4065, 0.5647], ["O", 0.6361, 0.6109, 0.5472], ["O", 0.5921, 0.6101, 0.3261], ["Hf", 0.0961, 0.3371, 0.4026], ["O", 0.6856, 0.3434, 0.5622], ["Hf", 0.7759, 0.7793, 0.3105], ["O", 0.6778, 0.1311, 0.3377], ["O", 0.7055, 0.914, 0.3441], ["Hf", 0.8729, 0.3824, 0.5254], ["O", 0.8276, 0.756, 0.65], ["Hf", 0.7411, 0.2443, 0.7332], ["O", 0.8542, 0.8093, 0.3894], ["O", 0.436, 0.4657, 0.8847], ["Hf", 0.2793, 0.2043, 0.4973], ["O", 0.1123, 0.8533, 0.5744], ["N", 0.8673, 0.2873, 0.2457], ["O", 0.7352, 0.5845, 0.8677], ["O", 0.5324, 0.7615, 0.4958], ["Hf", 0.2779, 0.0648, 0.7067], ["Hf", 0.1126, 0.9737, 0.8205], ["O", 0.6484, 0.5887, 0.4372], ["O", 0.959, 0.3355, 0.3475], ["O", 0.7091, 0.054, 0.5366], ["Hf", 0.8451, 0.616, 0.4033], ["O", 0.2785, 0.3928, 0.3639], ["O", 0.9838, 0.8643, 0.8814], ["Hf", 0.3294, 0.0505, 0.3925], ["Hf", 0.2711, 0.5181, 0.7457], ["N", 0.2019, 0.5256, 0.4442], ["Hf", 0.6409, 0.7013, 0.6204], ["N", 0.7085, 0.6318, 0.7637], ["Hf", 0.632, 0.2518, 0.4], ["O", 0.7385, 0.4245, 0.7243], ["Hf", 0.5111, 0.939, 0.5051], ["O", 0.9235, 0.2811, 0.4668], ["O", 0.1245, 0.6401, 0.657], ["N", 0.1222, 0.615, 0.3138], ["O", 0.0559, 0.6883, 0.4187], ["O", 0.2543, 0.937, 0.7769], ["O", 0.1737, 0.1331, 0.6531], ["N", 0.5342, 0.0351, 0.4329], ["N", 0.2065, 0.157, 0.7628], ["Hf", 0.3301, 0.5767, 0.5093], ["O", 0.2344, 0.1281, 0.8707], ["Hf", 0.9824, 0.3639, 0.8255], ["O", 0.1099, 0.2006, 0.4566], ["Hf", 0.5087, 0.9125, 0.7041], ["Hf", 0.9408, 0.1389, 0.5161], ["Hf", 0.5564, 0.4452, 0.7241], ["N", 0.4614, 0.2448, 0.4519], ["N", 0.9899, 0.7269, 0.7771], ["Hf", 0.007, 0.9477, 0.6125], ["N", 0.6538, 0.1355, 0.6611], ["Hf", 0.8824, 0.7965, 0.7312], ["N", 0.4157, 0.2804, 0.5628], ["Hf", 0.0173, 0.9997, 0.41], ["Hf", 0.2266, 0.6728, 0.3849], ["N", 0.1797, 0.3835, 0.6791], ["Hf", 0.5818, 0.419, 0.5032], ["Hf", 0.0564, 0.1748, 0.7178], ["O", 0.1027, 0.5448, 0.7693], ["O", 0.4376, 0.7152, 0.3818], ["O", 0.995, 0.1306, 0.3615], ["O", 0.7739, 0.4312, 0.3591], ["Hf", 0.257, 0.8024, 0.6033], ["Hf", 0.826, 0.5425, 0.8067], ["O", 0.5064, 0.312, 0.8014], ["O", 0.7862, 0.3324, 0.811], ["N", 0.6011, 0.8579, 0.6462], ["Hf", 0.4595, 0.5435, 0.3884], ["N", 0.8542, 0.9602, 0.2602], ["N", 0.3221, 0.8789, 0.3538], ["Hf", 0.7374, 0.7736, 0.4908], ["O", 0.4012, 0.4491, 0.4764], ["N", 0.4491, 0.2484, 0.6756], ["O", 0.0879, 0.0985, 0.5515], ["Hf", 0.922, 0.4659, 0.3032], ["Hf", 0.7569, 0.056, 0.618], ["H", 0.2148, 0.8508, 0.2003], ["H", 0.9408, 0.3068, 0.2162], ["H", 0.7766, 0.2507, 0.2239], ["H", 0.9222, 0.9815, 0.2284], ["H", 0.5442, 0.2597, 0.8193], ["H", 0.0456, 0.6028, 0.8859], ["H", 0.4734, 0.4443, 0.9171], ["H", 0.902, 0.7712, 0.8835]]}, "definitions": "The barrier for holes is the channel's valence edge less the insulator's, and that for electrons is the insulator's conduction edge less the channel's. By our own rule, the glass's valence edge passes over one filled level for every 20 anions, which in oxides usually puts it 0.2 to 0.7 eV under the highest, and with nitrogen can put it further. Its conduction edge passes over up to as many empty levels that are spread over fewer than ten atoms.", "run_times": ["r²SCAN and HSE06 on the channel in our DFT code, 2 runs (3 to 12 atoms): 8 to 30 s each on 16 vCPUs (AMD EPYC, Intel Xeon).", "melt, quench and vibrations of the glass with PET-MAD, 6 runs (104 atoms): 945 to 2,884 s each on 4 vCPUs (AMD EPYC, Intel Xeon).", "r²SCAN relaxation of the glass in our DFT code, 6 runs (104 atoms): 218 to 362 s each on 16 vCPUs (AMD EPYC, Intel Xeon).", "levels of the glass in our DFT code, once with HSE06 and twice with dielectric-dependent PBE0, 6 runs (104 atoms): 527 to 971 s each on 16 vCPUs (AMD EPYC, Intel Xeon).", "melt and quench of the film with PET-MAD, 16 runs (124 atoms): 1,357 to 2,282 s each on 4 vCPUs (AMD EPYC).", "relaxation of the sheet on the film with PET-MAD and D3, 16 runs (160 atoms): 443 to 785 s each on 4 vCPUs (AMD EPYC).", "r²SCAN+rVV10 relaxation of the stack in our DFT code, 16 runs (160 atoms): 95 to 432 s each on 16 vCPUs (AMD EPYC, Intel Xeon)."]}